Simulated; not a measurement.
{"step": "RuOF4* → RuF4* + O*", "covered_by": "Si*, 12 in the cell, or 11.8 a nm²", "face": "Ru(0001)", "about": "Part of a network of reactions for the thermal atomic layer deposition of Ru on itself. The slab was cut from the crystal at rev-vdW-DF2's lattice (a = 2.711, c = 4.276 Å), and is 6.4 Å thick, with its lowest 50% of atoms held. In rev-vdW-DF2's tests of this slab with Cl, CO and an adatom, a finer k-mesh than the energies' moved an energy of adsorption by up to 0.01 eV (0.5%), a wider cell (where the site was the same) by 0.01 eV (0.6%), and more held layers by 0.07 eV (3.3%), where the percentages are of those energies' mean size.", "method": "Plane-wave PAW DFT in our DFT code. rev-vdW-DF2 made the structures and vibrations, from starts that learned potentials proposed, and r²SCAN+rVV10, optB88-vdW and RPBE are single points on those structures. optB88-vdW is close kin to rev-vdW-DF2, so their agreement shows little. RPBE has no dispersion, so it binds large fragments too weakly, to the slab and to each other. A star marks what is adsorbed. Energies are electronic, with no zero-point energy unless they say so. PET-MAD ran with D3 dispersion. The slab is Ru64, with its lowest 32 atoms held, in a cell of 1.02 nm² by 25 Å, with a dipole correction. Its k-mesh is 2×2 shifted for structures and 3×3 shifted for energies, which are extrapolated from a Gaussian smearing of 0.2 eV. Each energy had a search for lower electronic states. rev-vdW-DF2's also tested for a magnet, and the other methods have spin only where it found one. In a bond or a structure the slab's atoms are marked (s) and the layer's (l), and z is from the slab's highest atom under the layer alone. Atoms count as bonded within 1.22 times the sum of their covalent radii plus 0.1 Å, and hollows of different stacking aren't told apart. Wavenumbers are with the slab held still, so by the reduced mass the stretch of a bond to one of its atoms is too low, by up to about half where that atom is much the lighter. The layer is held still too, so the stretch of a heavy atom's bond to one of its light atoms can be several times too low. The layer serves as the surface. Its atoms stay near their places in the lowest arrangement found in which all touch the slab, and none of the slab's moves by over about 1.8 Å. Each energy is taken against that layer alone. Whatever the equation names is added to the whole layer. Whether such a layer would form, or last at a process's temperature, isn't tested here. Each reactant and product is at its lowest found, in a cell of its own with the whole layer.", "the_layer_alone_in_rev-vdW-DF2": {"copies_by_their_bonds": {"Si to 3 Ru": 12}, "contacts_of_bonding_length_between_copies": {"Si–Si": 16}}, "search": "The learned potential PET-MAD began 18 scans and 40 guesses with the bonds half made, and refined the lowest. DFT tried 1 of its lowest paths, and a lower one may exist. Moves between sites are taken to be faster than the step.", "known_errors": ["Against 15 barriers of small molecules on Ru, Rh, Ir and NiAl, derived from measurements (three are those of functionals that match molecular beams, one of them RPBE), the mean absolute error was 0.41 eV (46% of the mean size) in rev-vdW-DF2, 0.50 (55%) in r²SCAN+rVV10, 0.35 (39%) in optB88-vdW and 0.16 (18%) in RPBE. On average rev-vdW-DF2 put the 7 from the gas 0.56 eV (77%) too low, the 5 splittings on the surface 0.29 eV (31%) too low and the 3 recombinations 0.28 eV (22%) too high. In rev-vdW-DF2, 29 differences between them of over 0.2 eV (0.87 on average) were 58% off, and 86% had the right sign. So rev-vdW-DF2 missed our pass mark (0.2 eV and 25%, with differences under 50% off and 85% right in sign). RPBE met it. Trends between faces are barely tested. No measured case had a halogen, a precursor or a large ligand, or was on Mo or a silicide.", "In all 26 whole reactions that were checked against tabulated enthalpies (of metal halides, carbonyls and RuO₄), all four methods put the way from the gaseous precursor to the film too far uphill, by a mean 1.6 to 1.9 eV a molecule (47% to 57% of the mean size). Their spread doesn't show this error, and how it's shared among the steps is unknown.", "That check is of clean faces. Among spectators only two values were checked, water's binding among O on Ru and CO's barrier to burning among O on Rh (with 0.44 of a layer, against the measured 0.5), and the mean absolute error was 0.18 eV (20% of the mean size) in rev-vdW-DF2, 0.33 (37%) in r²SCAN+rVV10, 0.18 (21%) in optB88-vdW and 0.27 (30%) in RPBE. These are too few for a pass.", "A lower arrangement may exist. A fragment that is no step's reactant has seldom had such a start.", "Of 161 random states and tops on covered faces, a search twice as long from another seed found one lower by over 0.1 eV for 29 (18%), by 1.12 eV at most, and only a higher one for 25. It found one for 1 of the 2 that had none.", "In 14 random cases with no spin in the narrower cells, VASP's r²SCAN+rVV10 gave the saddles' heights over their two ends within 0.008 eV of this program's on average (1.0% of their mean size), and 0.04 eV at worst."], "outcome": "In DFT a rough band between a minimum of the reactants and one of the products showed no saddle above both, so the top is the highest minimum on it.", "top_above_the_reactants_eV": {"covered": {"rev-vdW-DF2": 0.0, "r²SCAN+rVV10": 0.0, "optB88-vdW": 0.0, "RPBE": 0.0, "range": "0.00 eV, of values near zero (0.00 eV without RPBE)"}, "clean": {"rev-vdW-DF2": 0.06, "r²SCAN+rVV10": 0.02, "optB88-vdW": 0.05, "RPBE": 0.04}}, "top_above_the_free_molecule_eV": {"covered": {"rev-vdW-DF2": -6.94, "r²SCAN+rVV10": -8.27, "optB88-vdW": -7.01, "RPBE": -5.79, "range": "2.48 eV, 35% of their mean size (1.33 eV without RPBE)", "signs": "agree"}, "clean": {"rev-vdW-DF2": -4.55, "r²SCAN+rVV10": -5.38, "optB88-vdW": -4.64, "RPBE": -2.94}}, "rise_of_the_top_from_the_clean_face_eV": {"rev-vdW-DF2": -2.4, "r²SCAN+rVV10": -2.89, "optB88-vdW": -2.37, "RPBE": -2.85, "range": "0.52 eV, 20% of their mean size (0.52 eV without RPBE)", "signs": "agree"}, "rates": {"about": "By transition-state theory, at kT/h over the highest in free energy of the top and the two sides, with no tunnelling, diffusion or count of equivalent paths. Where two fragments meet, a constant is per site, and is to be multiplied by both coverages. The adsorbate's atoms vibrate harmonically on a rigid slab, with imaginary modes and those under 50 cm⁻¹ raised to that, which understates the entropy of what is loosely bound. They leave out the layer's own vibrations and the entropy of its arrangements. The products apart have no energy here, so no rise to them is counted.", "°C": [200, 300, 400], "forward": {"rev-vdW-DF2_zero_point_change_to_the_top_eV": 0.0, "rev-vdW-DF2_prefactor_over_the_top_at_300_°C_per_s": "1.2e+13", "log10_rate_constant_per_s": {"rev-vdW-DF2": [13.0, 13.1, 13.1], "r²SCAN+rVV10": [13.0, 13.1, 13.1], "optB88-vdW": [13.0, 13.1, 13.1], "RPBE": [13.0, 13.1, 13.1], "range": [0.0, 0.0, 0.0], "range_without_RPBE": [0.0, 0.0, 0.0]}}, "from_the_gas": {"about": "Of an ideal gas that is trapped at every collision, and then either leaves or takes this step, on 15 sites a nm².", "collisions_per_site_and_s_at_10_Pa": [5800.0, 5300.0, 4900.0], "log10_chance_per_collision": {"rev-vdW-DF2": [0.0, 0.0, 0.0], "r²SCAN+rVV10": [0.0, 0.0, 0.0], "optB88-vdW": [0.0, 0.0, 0.0], "RPBE": [0.0, 0.0, 0.0], "range": [0.0, 0.0, 0.0], "range_without_RPBE": [0.0, 0.0, 0.0]}}}, "in_rev-vdW-DF2": {"apart": {"RuOF4*": "Ru to 3 Si; F to 1 Si (×3); O to 1 Si"}, "along_the_path": {"before": {"eV_against_the_top_on_the_structures_mesh": 0.0, "parting_Ru1–O6_Å": 2.01, "bonded": "Ru to 3 Si; F to 1 Si (×3); O to 1 Si"}, "top": {"eV_against_the_top_on_the_structures_mesh": 0.0, "parting_Ru1–O6_Å": 2.01, "bonded": "Ru to 3 Si; F to 1 Si (×3); O to 1 Si"}, "after": {"eV_against_the_top_on_the_structures_mesh": -1.6, "parting_Ru1–O6_Å": 3.15, "bonded": "Ru to 1 Ru and 3 Si; F to 1 Si (×3); O to 2 Si"}}, "at_the_top": {"bonds_to_the_slab_Å": {"Ru1–Si(l)": [2.34, 2.55, 2.73], "F2–Si(l)": [1.7], "F3–Si(l)": [1.73], "F5–Si(l)": [1.68], "O6–Si(l)": [1.62]}, "own_bonds_Å": {"Ru1–F2": 2.34, "Ru1–F3": 2.12, "Ru1–F4": 1.89, "Ru1–F5": 2.21, "Ru1–O6": 2.01}, "bader_charge_e": -3.43, "bader_charges_e": {"Ru1": 0.84, "F2": -0.83, "F3": -0.8, "F4": -0.55, "F5": -0.81, "O6": -1.28}, "work_function_eV": {"the_layer_alone": 5.14, "with_it": 6.1}, "wavenumbers_cm-1": "76 81 113 131 152 162 173 198 203 225 268 354 446 505 519 531 602 743", "structure_Å": "Ru1 0.00 0.00 3.05; F2 -2.34 0.02 3.05; F3 0.01 -2.12 3.10; F4 -0.12 0.19 4.93; F5 0.06 2.21 3.07; O6 2.01 0.07 2.94; Si(l) -1.72 -0.01 1.46; Si(l) 1.88 0.19 1.34; Si(l) 0.08 2.17 1.39; Si(l) -0.01 -2.69 1.47"}}, "notes": ["Past the top further bonds part, to give RuF3* + F* + O*, so the path doesn't end at the equation's products."], "doubts": ["Some of these results are doubtful; see the notes after them."], "notes_on_the_results": {"doubts": ["RuOF4* moves an atom of the slab or the layer by 1.03 Å, so it doesn't simply lie on the face as that was cut.", "In rev-vdW-DF2 1 of 5 starts of RuOF4* didn't stay as they were. The lowest of those became RuOF2* + 2 F*, 1.89 eV below the given state, which may be short-lived.", "On PET-MAD 81 of 112 starts of RuOF4* broke up, so it may split as it lands. Its state is only the lowest that stayed whole.", "The top moves an atom of the slab or the layer by 1.03 Å, so it doesn't simply lie on the face as that was cut."]}, "run_times": ["a search for a fragment's layers with the learned potential PET-MAD (86 atoms): 1,168 s on 16 vCPUs (AMD EPYC).", "anneals by molecular dynamics, and relaxations with a learned potential, and not DFT (76 atoms): 113 s on one shared H100.", "relaxations with a learned potential, and not DFT (76 atoms): 2 s on one shared H100.", "rev-vdW-DF2 relaxation of a slab in our DFT code, 5 runs (76 atoms): 38 to 210 s each on 16 vCPUs (AMD EPYC, Intel Xeon).", "rev-vdW-DF2 single point on a slab in our DFT code, with a search for lower electronic states, 4 runs (76 to 82 atoms): 16 to 404 s each on 16 vCPUs (AMD EPYC, Intel Xeon).", "a search for a fragment's poses with the learned potential PET-MAD (82 atoms): 1,525 s on 16 vCPUs (AMD EPYC).", "a search for a step's saddles with the learned potential PET-MAD (82 atoms): 1,573 s on 16 vCPUs (AMD EPYC).", "rev-vdW-DF2 search for a saddle and its ends in our DFT code, with the learned potential PET-MAD choosing the steps (82 atoms): 3,631 s on 16 vCPUs (AMD EPYC).", "r²SCAN+rVV10 single point on a slab in our DFT code, with a search for lower electronic states, 2 runs (76 to 82 atoms): 120 to 445 s each on 16 vCPUs (AMD EPYC, Intel Xeon).", "optB88-vdW single point on a slab in our DFT code, with a search for lower electronic states, 2 runs (76 to 82 atoms): 33 to 106 s each on 16 vCPUs (AMD EPYC, Intel Xeon).", "RPBE single point on a slab in our DFT code, with a search for lower electronic states, 2 runs (76 to 82 atoms): 46 to 155 s each on 16 vCPUs (AMD EPYC, Intel Xeon).", "rev-vdW-DF2 force constants of an adsorbate by finite differences in our DFT code (82 atoms): 1,431 s on 16 vCPUs (Intel Xeon)."]}